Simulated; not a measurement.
{"fragment": "SiH3", "formula": "SiH3", "covered_by": "F*, 8 in the cell, or 7.8 a nm²", "face": "Ir(111)", "about": "Part of a network of reactions for the thermal atomic layer deposition of Ir on itself. The slab was cut from the crystal at rev-vdW-DF2's lattice (a = 3.859 Å), and is 11.1 Å thick, with its lowest 67% of atoms held. In rev-vdW-DF2's tests of this slab with Cl, CO and an adatom, a finer k-mesh than the energies' moved an energy of adsorption by up to 0.02 eV (1.0%), a wider cell (where the site was the same) by 0.05 eV (2.3%), and more held layers by 0.06 eV (2.9%), where the percentages are of those energies' mean size.", "method": "Plane-wave PAW DFT in our DFT code. rev-vdW-DF2 made the structures and vibrations, from starts that learned potentials proposed, and r²SCAN+rVV10, optB88-vdW and RPBE are single points on those structures. optB88-vdW is close kin to rev-vdW-DF2, so their agreement shows little. RPBE has no dispersion, so it binds large fragments too weakly, to the slab and to each other. A star marks what is adsorbed. Energies are electronic, with no zero-point energy unless they say so. PET-MAD ran with D3 dispersion. The slab is Ir96, with its lowest 64 atoms held, in a cell of 1.03 nm² by 27.5 Å, with a dipole correction. Its k-mesh is 2×2 shifted for structures and 3×3 shifted for energies, which are extrapolated from a Gaussian smearing of 0.2 eV. Each energy had a search for lower electronic states. rev-vdW-DF2's also tested for a magnet, and the other methods have spin only where it found one. In a bond or a structure the slab's atoms are marked (s) and the layer's (l), and z is from the slab's highest atom under the layer alone. Atoms count as bonded within 1.22 times the sum of their covalent radii plus 0.1 Å, and hollows of different stacking aren't told apart. The layer's copies are spectators, and whatever the equation names is added to them. Every structure has that same count, which stay whole on the slab but are arranged anew, and its energy is taken against the layer alone, as its own search arranged it, which needn't be the lowest way. What is added can squeeze the spectators into the rest of a small cell, which can cost more than on a wide face at this coverage. Only a metal atom that is added, bare or in a complex, may bond to spectators, and not if one of its ligands is their like. Any other bond to one counts as another species, and so as another step. Whether such a layer would form, or last at a process's temperature, isn't tested here.", "the_layer_alone_in_rev-vdW-DF2": {"copies_by_their_bonds": {"F to 1 Ir": 8}}, "known_errors": ["Against 9 binding energies of H, O and small molecules on Ru, Rh and Ir, derived from measurements, the mean absolute error was 0.33 eV (29% of the mean size) in rev-vdW-DF2, 0.49 (43%) in r²SCAN+rVV10, 0.33 (29%) in optB88-vdW and 0.29 (25%) in RPBE. In rev-vdW-DF2, all of them were too strong. RPBE's error is mostly that of NH₃ and two alkanes, which it binds too weakly or not at all. In rev-vdW-DF2, 7 differences between them of over 0.2 eV (0.61 on average) were 25% off, and 100% had the right sign. So rev-vdW-DF2 missed our pass mark (0.2 eV and 25%, with differences under 50% off and 85% right in sign). Trends between faces are barely tested. No measured case had a halogen, a precursor or a large ligand, or was on Mo or a compound.", "That check is of clean faces. Among spectators only two values were checked, water's binding among O on Ru and CO's barrier to burning among O on Rh (with 0.44 of a layer, against the measured 0.5), and the mean absolute error was 0.18 eV (20% of the mean size) in rev-vdW-DF2, 0.33 (37%) in r²SCAN+rVV10, 0.18 (21%) in optB88-vdW and 0.27 (30%) in RPBE. These are too few for a pass.", "A lower arrangement may exist. A fragment that is no step's reactant has seldom had such a start.", "Of 161 random states and tops on covered faces, a search twice as long from another seed found one lower by over 0.1 eV for 29 (18%), by 1.12 eV at most, and only a higher one for 25. It found one for 1 of the 2 that had none.", "In 14 random cases with no spin in the narrower cells, VASP's r²SCAN+rVV10 gave the saddles' heights over their two ends within 0.008 eV of this program's on average (1.0% of their mean size), and 0.04 eV at worst."], "search": "The learned potential PET-MAD relaxed 72 starts, and then 32 changes to the lowest. One more had DFT's state on the clean face, held while the spectators settled. Some were set aside, as it broke up (38 starts); it bonded to a spectator (13 starts); a spectator rose out of contact with the slab (2 starts). Another learned potential relaxed the lowest again. DFT relaxed 7 of the proposed structures.", "outcome": "No minimum was found in which it and the layer both stay whole, with no bond between them that would count as another species. In rev-vdW-DF2 the lowest of the starts that broke gave SiH* + 2 H*.", "run_times": ["a search for a fragment's layers with the learned potential PET-MAD (118 atoms): 2,085 s on 16 vCPUs (AMD EPYC).", "anneals by molecular dynamics, and relaxations with a learned potential, and not DFT (104 atoms): 139 s on one shared H100.", "relaxations with a learned potential, and not DFT, 2 runs (104 to 108 atoms): 1 to 2 s each on one shared H100.", "rev-vdW-DF2 relaxation of a slab in our DFT code, 11 runs (104 to 108 atoms): 63 to 799 s each on 16 vCPUs (AMD EPYC, Intel Xeon).", "rev-vdW-DF2 single point on a slab in our DFT code, with a search for lower electronic states, 2 runs (104 atoms): 214 to 482 s each on 16 vCPUs (AMD EPYC, Intel Xeon).", "a search for a fragment's poses with the learned potential PET-MAD (100 atoms): 194 s on 16 vCPUs (AMD EPYC).", "a search for a fragment's poses among spectators with the learned potential PET-MAD (108 atoms): 499 s on 16 vCPUs (AMD EPYC).", "a search for spectators' places around a held fragment with the learned potential PET-MAD (108 atoms): 81 s on 16 vCPUs (AMD EPYC).", "r²SCAN+rVV10 single point on a slab in our DFT code, with a search for lower electronic states (104 atoms): 203 s on 16 vCPUs (AMD EPYC).", "optB88-vdW single point on a slab in our DFT code, with a search for lower electronic states (104 atoms): 80 s on 16 vCPUs (AMD EPYC).", "RPBE single point on a slab in our DFT code, with a search for lower electronic states (104 atoms): 52 s on 16 vCPUs (AMD EPYC)."]}